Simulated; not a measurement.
{"formula": "PtCu3", "space_group": "Pm-3m", "property": "relaxed structure and ground state", "method": {"name": "LAK", "program": "VASP 6.6.1", "in_general": "The crystal is relaxed with density functional theory in VASP, a plane-wave PAW code, using LAK, a meta-GGA functional, with spin. DFT starts from a learned potential's guess (PET-MAD or PET-OMat) where that lies near the starting structure, and from the starting structure too where the guess goes far. A few collinear magnetic orders are tried wherever a moment survives, and the relaxation keeps the starting symmetry unless such an order lowers it. All this is at 0 K, for perfectly ordered crystals, without zero-point energy, spin–orbit coupling, a Hubbard U or long-range dispersion forces. VASP gives the energies, forces and stresses, and our own optimiser moves the atoms and the cell, with the stress corrected for the finite cutoff."}, "structure": {"cell": {"a": 3.761}, "sites": [["Pt", "1a", 0, 0, 0], ["Cu", "3c", 0, 0.5, 0.5]], "relaxed_in": "LAK", "starting_structure": "a calculated one from the Materials Project", "before_relaxation": {"space_group": "Pm-3m", "cell": {"a": 3.683}, "sites": [["Pt", "1a", 0, 0, 0], ["Cu", "3c", 0, 0.5, 0.5]]}}, "values": {"volume_Å3_per_atom": 13.3, "density_g_per_cm3": 12.04, "formation_energy_eV_per_atom": -0.176, "band_gap_eV": 0.0, "magnetic_order": "none"}, "notes_on_the_results": {"notes": ["Relaxed PtCu₃: space group Pm-3m, 4 atoms in the primitive cell, 13.30 Å³ per atom, 12.04 g/cm³", "Neighbours: Pt has 12 Cu at 2.66 Å [cuboctahedron]. Cu has 4 Pt at 2.66 Å and 8 Cu at 2.66 Å [cuboctahedron]. The shortest Pt–Pt distance is 3.76 Å.", "Formation energy: −0.176 eV per atom, from fcc Pt (space group Fm-3m, ferromagnetic in LAK, unlike the real metal) and fcc Cu (space group Fm-3m).", "Magnetism: no moments. No lower state came from starting with parallel spins.", "Band gap (LAK): none, so it is a metal. The density of states at the Fermi level, averaged over about 0.1 eV, is 0.38 per eV per atom."]}, "run_times": {"this_calculation": ["VASP, LAK single point, 3 runs (4 atoms, light settings): from 33 s (500 k-points) to 80 s (500 k-points, spin-polarised) on 4 vCPUs (AMD EPYC), summing to 2.5 min.", "The learned potential PET-OMat, finite-difference Hessian to precondition DFT's relaxation, 2 runs (4 atoms): 8 to 10 s each on 4 vCPUs (AMD EPYC).", "VASP, LAK relaxation (4 atoms, 500 k-points, 3 steps): 1.7 min on 4 vCPUs (AMD EPYC).", "VASP, LAK relaxation (4 atoms, 2,048 k-points, 3 steps): 2.8 min on 16 vCPUs (AMD EPYC).", "VASP, LAK single point with band energies (4 atoms, 864 k-points, bands at 85 k-points): 85 s on 4 vCPUs (AMD EPYC).", "Together these used 68 vCPU-minutes."]}}